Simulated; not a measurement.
{"formula": "SrLa14Mg", "space_group": "P4/mmm", "property": "orbital make-up of the electronic states", "method": {"name": "r²SCAN, with Löwdin's projections of the states", "program": "our DFT code", "known_error": "In our tests on 61 crystals, our DFT code and VASP agreed within 0.05 eV on a centre and 1 point on a share nine times in ten, but another choice of orbitals often changes a share by 10 to 60% of itself, and typically moves a centre by 0.1 eV, or by 0.3 for an early metal's d and 0.7 for a metal's p."}, "notes": ["Our DFT code projects the states on free atoms' orbitals, made orthogonal by Löwdin's method, and our own script averages over energy, so counts and shares are approximate.", "A shell's centre is the mean energy of the middle 80% of its filled states, over all its element's atoms, and its marks are the means around their 10% and 90% points. Its count includes its share of the bonds, so a formally empty shell has one too.", "Energies are from the Fermi level, and states are counted down to −12 eV, or −17 for La 5d. A shell may have gaps between its marks, so its centre is a mean and needn't be a level. Weight in a distant band can pull a mark far out, and the centre too.", "Densities of states are of both spins, and are converged to about 5%, except beside narrow peaks and in dips. Those at the Fermi level are averaged over about 0.1 eV, so beside a steep edge they take in its tail.", "The rest of the states lies in shells that aren't named, such as most elements' outer s, or in no orbital, as between the atoms. Most metals' empty p shells aren't projected on, so their neighbours' counts and shares take in part of that weight.", "The empty d shell of Sr is projected on for the shares, and not for the counts.", "The d shells of Sr and La are wide enough to take in part of the neighbours' states, so their weight in the filled states and at the Fermi level can be too high.", "The f shell of La is empty in the free atom, so its count is mixed in from other states, and its weight in the filled states and at the Fermi level depends much on the projection."], "caution": "The crystal's structure or ground state is in some doubt; see the notes after the results.", "structure": {"cell": {"a": 7.515, "c": 10.444}, "sites": [["Sr", "1a", 0, 0, 0], ["La", "1b", 0, 0, 0.5], ["La", "1d", 0.5, 0.5, 0.5], ["La", "2e", 0, 0.5, 0.5], ["La", "2f", 0, 0.5, 0], ["La", "8r", 0.2633, 0.2633, 0.2528], ["Mg", "1c", 0.5, 0.5, 0]], "relaxed_in": "r²SCAN", "starting_structure": "a calculated one from the Alexandria database"}, "values": {"filled_shells": {"La 5d": {"electrons_per_atom": 2.4, "centre_eV": -0.85, "lower_mark_eV": -1.7, "upper_mark_eV": -0.2}, "La 4f": {"electrons_per_atom": 0.1, "centre_eV": -0.55, "lower_mark_eV": -1.3, "upper_mark_eV": -0.1}}, "states_at_the_fermi_level_per_eV_per_atom": 1.34, "mean_states_per_eV_per_atom_in_ranges_from_the_fermi_level": {"−1.5 to 0 eV": 1.52, "−0.3 to 0 eV": 1.46, "0 to 0.3 eV": 1.47, "0 to 1.5 eV": 1.69}, "shares_at_the_fermi_level_percent": {"La 5d": 80, "La 4f": 8, "Sr 4d": 3, "the rest": 9}, "states_at_the_fermi_level_per_eV_per_atom_of_its_element": {"Sr 4d": 0.64, "La 5d": 1.22, "La 4f": 0.12}}, "ground_state": {"method": "r²SCAN", "program": "our DFT code", "energy_above_hull_meV_per_atom": 58, "magnetic_order": "ferromagnetic", "kind_of_order_is_decided_in_this_method": false}, "notes_on_the_results": {"notes": ["Within 1.5 eV of the Fermi level the density of states, per eV and atom and averaged over about 0.1 eV, is highest (2.09) at the upper end of that range. Within 1.5 eV of the Fermi level it is lowest (1.26) at the lower end of that range.", "The remaining notes are on the crystal's structure and ground state.", "The magnetic order is undecided, since the lowest states are too close to rank with confidence. DFT often gives a metal weak moments that the real one lacks, so this one's may not be real."]}, "run_times": {"this_property": ["Our DFT code, r²SCAN single point with density of states, 6 runs (16 atoms, 567-point k-mesh for the density of states, spin-polarised): from 91 s (100 k-points) to 5.8 min (245 k-points) on 16 vCPUs, summing to 22 min.", "Of these, the runs added for the analysis of the shells (methods run: r²SCAN) used 2.4 vCPU-hours.", "Of these, the runs added for the analysis of the Fermi level (methods run: r²SCAN) used 3.5 vCPU-hours.", "A calculation may also rest on runs that weren't added for it."]}}